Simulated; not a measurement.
{"series": "Co(CH3CH(CH3)NCHCNCH(CH3)CH3)(iPr-dad)* (iPr-dad is 1,4-diisopropyl-1,4-diazabutadiene, C8H16N2), on the clean faces of conductors", "what_changes": "the face", "about": "These values are gathered from the members' own records, and the series may have further members that aren't given here. A pair of members is compared in the methods that have both. The methods disagree on it if two put it in opposite orders, each by more than any stated margin, and it's otherwise too close to tell if one is within that margin. Signs are counted likewise. A percentage is null where the mean size is within the margin. Agreement between methods doesn't show that they're right.", "quantities": [{"quantity": "the energy of Co(solid) + 16 CH4(g) + 4 NH3(g) → Co(CH3CH(CH3)NCHCNCH(CH3)CH3)(iPr-dad)* + 22.5 H2(g), in eV", "methods_and_checks": ["Plane-wave PAW DFT. rev-vdW-DF2 made the structures and vibrations, from starts that learned potentials proposed, and r²SCAN+rVV10, optB88-vdW and RPBE are single points on those structures. optB88-vdW is close kin to rev-vdW-DF2, so their agreement shows little, and RPBE has no dispersion, so it binds large fragments too weakly. A star marks what is adsorbed. Each fragment is alone in its cell on a clean face, where a film that grows is crowded and rough. Energies are electronic, with no zero-point energy unless they say so. Against 9 binding energies of H, O and small molecules on Ru, Rh and Ir, derived from measurements, the mean absolute error was 0.33 eV (29% of the mean size) in rev-vdW-DF2, 0.49 (43%) in r²SCAN+rVV10, 0.33 (29%) in optB88-vdW and 0.29 (25%) in RPBE. In rev-vdW-DF2, all of them were too strong. RPBE's error is mostly that of NH₃ and two alkanes, which it binds too weakly or not at all. In rev-vdW-DF2, 7 differences between them of over 0.2 eV (0.61 on average) were 25% off, and 100% had the right sign. So rev-vdW-DF2 missed our pass mark (0.2 eV and 25%, with differences under 50% off and 85% right in sign). Trends between faces are barely tested. No measured case had a halogen, a precursor or a large ligand, or was on Mo or a compound. In all 26 whole reactions that were checked against tabulated enthalpies (of metal halides, carbonyls and RuO₄), all four methods put the way from the gaseous precursor to the film too far uphill, by a mean 1.6 to 1.9 eV a molecule (47% to 57% of the mean size). Their spread doesn't show this error, and how it's shared among the steps is unknown."], "members": [{"member": "CoSi(100)", "note": "It has a moment, but r²SCAN+rVV10 would make the whole slab a magnet. So that method ran without spin, and its energy includes rev-vdW-DF2's change with spin, of -0.00 eV.", "rev-vdW-DF2": 12.01, "r²SCAN+rVV10": 13.91, "optB88-vdW": 11.63, "RPBE": 19.09}, {"member": "CoSi₂(110)", "rev-vdW-DF2": 12.61, "r²SCAN+rVV10": 14.39, "optB88-vdW": 12.22, "RPBE": 19.58}, {"member": "CoSi₂(111)", "rev-vdW-DF2": 12.24, "r²SCAN+rVV10": 14.12, "optB88-vdW": 11.91, "RPBE": 19.14}], "agreement": {"margin": 0.05, "all methods but RPBE": {"on_each_member's_sign": {"agree": 3, "disagree": 0}, "on_each_pair's_order": {"agree": 3, "disagree": 0}}, "all methods": {"on_each_member's_sign": {"agree": 3, "disagree": 0}, "on_each_pair's_order": {"agree": 2, "disagree": 0, "too_close_to_tell": 1}}, "r²SCAN+rVV10 against rev-vdW-DF2": {"on_each_member's_sign": {"agree": 3, "disagree": 0}, "on_each_pair's_order": {"agree": 3, "disagree": 0}, "mean_difference": 1.85, "mean_absolute_difference_as_percent_of_the_mean_size": 15.1, "mean_absolute_difference_in_changes_between_members_as_percent_of_their_mean_size": 20.0}, "optB88-vdW against rev-vdW-DF2": {"on_each_member's_sign": {"agree": 3, "disagree": 0}, "on_each_pair's_order": {"agree": 3, "disagree": 0}, "mean_difference": -0.367, "mean_absolute_difference_as_percent_of_the_mean_size": 3.0, "mean_absolute_difference_in_changes_between_members_as_percent_of_their_mean_size": 10.0}, "RPBE against rev-vdW-DF2": {"on_each_member's_sign": {"agree": 3, "disagree": 0}, "on_each_pair's_order": {"agree": 2, "disagree": 0, "too_close_to_tell": 1}, "mean_difference": 6.98, "mean_absolute_difference_as_percent_of_the_mean_size": 56.8, "mean_absolute_difference_in_changes_between_members_as_percent_of_their_mean_size": 30.0}}}]}